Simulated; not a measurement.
{"formula": "HfTi2Ni4Sb4", "space_group": "I-42m", "property": "Raman spectrum", "method": {"name": "harmonic modes at Γ, from force constants, Born charges and Raman tensors by perturbation theory in r²SCAN, with Placzek's formula for a powder's areas at 532 nm and 300 K, off resonance", "program": "The DFT code, with our own scripts for the modes, their symmetries and their areas", "known_error": "In our tests on 40 insulators, half of 110 measured Raman lines were met within 1.4%, and nine in ten within 7%; the line of largest area was the one that is measured strongest in 8 of 10 crystals (whose spectra we took from memory), and no efficiency was set against a measured one."}, "notes": ["Strongest means of largest area. Widths aren't calculated, and a narrow line may stand taller.", "Only a few kinds of bond are examined in naming a mode's motion, so it may also stretch others.", "Stability away from Γ wasn't calculated.", "The values leave out spin–orbit coupling."], "caution": "Some of these results are doubtful; see the notes after them.", "structure": {"cell": {"a": 5.94, "c": 11.722}, "sites": [["Hf", "2a", 0, 0, 0], ["Ti", "4d", 0, 0.5, 0.25], ["Ni", "8i", 0.2403, 0.2403, 0.1323], ["Sb", "4c", 0, 0.5, 0], ["Sb", "4e", 0, 0, 0.263]], "relaxed_in": "r²SCAN", "starting_structure": "a calculated one from the Open Quantum Materials Database"}, "values": {"lines_allowed_by_symmetry": 19, "strongest_line_cm-1": 230, "strongest_line_percent_of_area": 24, "strongest_line_efficiency_1e-9_per_cm_per_sr": 2200, "total_efficiency_1e-9_per_cm_per_sr": 9000, "lines": [{"frequency_cm-1": 103, "symmetry": "E", "area_percent_of_strongest": 3, "kinetic_energy_and_motion": "Sb 77%, Hf 18%"}, {"frequency_cm-1": 115, "symmetry": "E", "area_percent_of_strongest": 6, "kinetic_energy_and_motion": "Sb 66%, Hf 18%"}, {"frequency_cm-1": 115, "symmetry": "B2", "area_percent_of_strongest": 1, "kinetic_energy_and_motion": "Sb 49%, Hf 37%"}, {"frequency_cm-1": 126, "symmetry": "A1", "area_percent_of_strongest": 9, "kinetic_energy_and_motion": "Sb 87%"}, {"frequency_cm-1": 134, "symmetry": "E", "area_percent_of_strongest": "<1", "kinetic_energy_and_motion": "Sb 68%"}, {"frequency_cm-1": 167, "symmetry": "B2", "area_percent_of_strongest": 27, "kinetic_energy_and_motion": "Sb 54%, Hf 40%"}, {"frequency_cm-1": 170, "symmetry": "E", "area_percent_of_strongest": 14, "kinetic_energy_and_motion": "Ni 52%, Sb 21%, Hf 19%"}, {"frequency_cm-1": 185, "symmetry": "B1", "area_percent_of_strongest": 12, "kinetic_energy_and_motion": "Ni 99%; stretches Ni–Sb"}, {"frequency_cm-1": 192, "symmetry": "E", "area_percent_of_strongest": 28, "kinetic_energy_and_motion": "Ni 59%, Ti 22%, Sb 18%; stretches Ni–Sb"}, {"frequency_cm-1": 215, "symmetry": "E", "area_percent_of_strongest": 3, "kinetic_energy_and_motion": "Sb 45%, Ni 34%; stretches Ni–Sb"}, {"frequency_cm-1": 223, "symmetry": "B2", "area_percent_of_strongest": 1, "kinetic_energy_and_motion": "Ni 58%, Sb 32%; stretches Ni–Sb"}, {"frequency_cm-1": 230, "symmetry": "A1", "area_percent_of_strongest": 100, "kinetic_energy_and_motion": "Ni 97%; stretches Ni–Sb"}, {"frequency_cm-1": 246, "symmetry": "B1", "area_percent_of_strongest": 21, "kinetic_energy_and_motion": "Ti 99%"}, {"frequency_cm-1": 247, "symmetry": "B2", "area_percent_of_strongest": 5, "kinetic_energy_and_motion": "Ni 92%; stretches Ni–Sb"}, {"frequency_cm-1": 250, "symmetry": "E", "area_percent_of_strongest": 40, "kinetic_energy_and_motion": "Ti 64%, Sb 18%, Ni 17%"}, {"frequency_cm-1": 259, "symmetry": "E", "area_percent_of_strongest": 68, "kinetic_energy_and_motion": "Ni 66%, Ti 20%; stretches Ni–Sb"}, {"frequency_cm-1": 259, "symmetry": "A1", "area_percent_of_strongest": 7, "kinetic_energy_and_motion": "Ni 90%; stretches Ni–Sb"}, {"frequency_cm-1": 268, "symmetry": "B2", "area_percent_of_strongest": 53, "kinetic_energy_and_motion": "Ti 65%, Ni 22%"}, {"frequency_cm-1": 272, "symmetry": "E", "area_percent_of_strongest": 11, "kinetic_energy_and_motion": "Ti 47%, Sb 28%, Ni 24%"}], "optical_modes_by_where_symmetry_allows_them": {"Raman": "3A1 + 2B1", "Raman and infrared": "5B2 + 9E", "neither Raman nor infrared": "2A2"}, "mean_electronic_permittivity": 19.26}, "ground_state": {"method": "r²SCAN", "program": "dft", "energy_above_hull_meV_per_atom": 6, "magnetic_order": "none"}, "notes_on_the_results": {"notes": ["The line at 259 cm⁻¹ is 68% as strong as the strongest, so the calculation's error could make them change places.", "In the vibration at 230 cm⁻¹, with the largest move of an atom taken as 0.1 Å, the first-order changes of length include −0.06 to +0.09 Å for Ni–Sb (2.50 to 2.61 Å long, and changing most at 2.53), +0.05 Å for Ti–Ni (2.51 Å long) and −0.04 Å for Hf–Ni (2.55 Å long).", "With a least direct gap of only 1.13 eV in r²SCAN, the Raman strengths are rough, and in our test a gap of 1.2 eV gave ZnO the wrong strongest line. They grow fast as a gap narrows, so any error in the gap shows in them, and a laser of 2.33 eV that is near the real gap, or above it, gives other strengths, by resonance.", "Polar modes are given at their transverse frequencies, with only the Raman area that is scattered within about 15 cm⁻¹ of those. Their longitudinal and oblique waves scatter at other frequencies, up to 288 cm⁻¹, and are left out of the lines, the total and the shares.", "The remaining notes are on the crystal's structure and ground state.", "Without spin–orbit coupling, a narrow gap in r²SCAN of a compound of Sb, Te, Hg or Tl can be too wide as well as too narrow."]}, "run_times": {"this_property": ["r²SCAN DFPT Γ-point phonons, permittivity and Born charges with their ground state (11 atoms, 147 k-points, further k-points of its own for the field's response): 73 s on 16 vCPUs (Intel Xeon).", "r²SCAN DFPT Raman tensors and χ⁽²⁾ with their ground state (11 atoms, 4×4×4 k-mesh, further k-points of its own for the field's response): 11 min on 16 vCPUs (Intel Xeon).", "Together these used 3.2 vCPU-hours."]}}